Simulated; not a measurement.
{"formula": "FeRhIrPt", "space_group": "Pmmm", "property": "Bader charges", "method": {"name": "r²SCAN, with Bader's analysis of the density", "program": "our DFT code", "known_error": "In our tests on over 100 crystals, our DFT code's and VASP's mean charges of an element differed by 0.01 e in the median, and by about 0.3 e at most, in perchlorates, where our DFT code's match a calculation with all the electrons."}, "notes": ["A Bader charge is not an oxidation state: in a salt it's usually smaller, and in an alloy it also counts how the atoms share the space.", "Our own script averages the atoms' charges, and gives any maximum of the density on a bond between two like atoms of a non-metal or metalloid to those atoms.", "Electrons between the atoms, as in an electride, count as an atom's unless the density has a maximum there.", "The values leave out spin–orbit coupling.", "The remaining notes are on the crystal's structure and ground state.", "r²SCAN puts the magnetic metals Cr, Fe and Co too low in energy beside many of their compounds, so one that has been made can seem unstable, most of all where that element is among its competing phases.", "r²SCAN can give a metal moments that are too large, or that the real one lacks, and can choose the wrong order."], "caution": "The crystal's structure or ground state is in some doubt; see the notes after the results.", "structure": {"cell": {"a": 3.762, "b": 3.825, "c": 3.875}, "sites": [["Fe", "1a", 0, 0, 0], ["Rh", "1d", 0.5, 0, 0.5], ["Ir", "1f", 0.5, 0.5, 0], ["Pt", "1g", 0, 0.5, 0.5]], "relaxed_in": "r²SCAN", "starting_structure": "a calculated one from the Alexandria database"}, "values": {"mean_charges_e": {"Fe": 0.93, "Rh": -0.08, "Ir": -0.36, "Pt": -0.49}, "mean_basin_volumes_Å3": {"Fe": 9.4, "Rh": 14.0, "Ir": 16.2, "Pt": 16.2}}, "ground_state": {"method": "r²SCAN", "program": "our DFT code", "energy_above_hull_meV_per_atom": 32, "magnetic_order": "antiferromagnetic", "kind_of_order_is_decided_in_this_method": false}, "notes_on_the_results": {"notes": ["The remaining notes are on the crystal's structure and ground state.", "The magnetic order is undecided, since the lowest states are too close to rank with confidence."]}, "run_times": {"this_property": ["Our DFT code, r²SCAN single point with Bader charges (8 atoms, 1,872 k-points, spin-polarised): 42 s on 16 vCPUs (AMD EPYC)."]}}